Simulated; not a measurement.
{"formula": "SrY2AgAu2In3", "space_group": "Amm2", "property": "optical response and colour of a metal", "method": {"name": "r²SCAN", "program": "dft", "known_error": "In our tests on 21 metals, its reflectance near 633 nm missed the measured one by 4 percentage points in the median, but by 19 to 28 in copper, TiN and AuAl₂, and in an earlier test by 38 in VN."}, "notes": ["The spectrum is that of independent particles, without local fields or spin–orbit coupling. The free electrons' damping isn't calculated, but taken as 0.1 eV. The transitions between bands are smeared by 0.1 eV, and their lifetimes, which would smooth peaks and dips, are left out.", "A reflectance is a flat surface's at normal incidence, and the colour is that of its mirror reflection in daylight. They and ε are means over polarisations. The film is free-standing and has that mean ε, and the sunlight is AM1.5G. The sphere is far smaller than the wavelength, and a value for a range is a mean over photon energy. The dip is the lowest clear local minimum from 390 to 750 nm, and its place is only rough.", "r²SCAN puts the filled d bands of Au too high, so any transitions from them begin too low, in a true metal by some tenths of an eV.", "The lowest plasmon is taken as the first energy at which ε₁ rises through zero with an ε₂ under 2, or under 5 if that zero is sharp. The strongest peak of energy loss can lie far higher. Over 8 eV ε₁ often grazes zero, so the plasmon can be many eV wide, and another zero could have counted. Its energy hasn't been tested against measurement."], "values": {"unscreened_plasma_energy_of_free_electrons_eV": 3.69, "least_unscreened_plasma_energy_over_polarisations_eV": 2.6, "polarisation_of_plasmon_and_onset": "along a", "lowest_plasmon_eV": 11.98, "interband_onset_eV": null, "reflectance_percent": {"450 nm": 53, "550 nm": 52, "633 nm": 62, "650 nm": 63}, "permittivity_at_633_nm": {"ε1": -6.4, "ε2": 20}, "dip_in_reflectance": {"wavelength_nm": 520, "reflectance_percent": 49}, "interband_ε2": {"0.5 eV": 24, "0.75 eV": 31, "1 eV": 49, "1.25 eV": 36, "1.5 eV": 27, "2 eV": 19, "3 eV": 14, "5 eV": 4.5}, "plasmonic_quality_−ε1/ε2_at_633_nm": 0.32, "colour_CIELAB": {"L*": 79, "a*": 7, "b*": 1, "C*": 7}, "sunlight_absorbed_by_an_opaque_piece_percent": 39, "daylight_through_a_10_nm_film_percent": 27, "width_of_hyperbolic_range_eV": 0.0, "absorption_of_a_small_sphere_in_water_um2_per_um3": {"400 to 700 nm": 17, "700 to 1350 nm": 4.0}, "mean_interband_ε2_from_800_to_2500_nm": 35}, "structure": {"cell": {"a": 3.885, "b": 13.881, "c": 7.962}, "sites": [["Sr", "2a", 0, 0, 0], ["Y", "4d", 0, 0.2032, 0.3885], ["Ag", "2a", 0, 0, 0.5886], ["Au", "4e", 0.5, 0.1742, 0.0952], ["In", "2b", 0.5, 0, 0.3341], ["In", "4e", 0.5, 0.1318, 0.7215]], "relaxed_in": "r²SCAN", "starting_structure": "a calculated one from the Open Quantum Materials Database"}, "ground_state": {"method": "r²SCAN", "program": "dft", "energy_above_hull_meV_per_atom": 34, "magnetic_order": "none"}, "notes_on_the_results": {"notes": ["The free electrons' plasma energy is 3.69 eV (5.2 along a, 2.7 along b and 2.6 along c). The plasmon is given for light polarised along a, where the crystal conducts best. That polarisation's ε₁ first rises through zero at 0.78 eV, but with an ε₂ of 36 that is too damped to count as a plasmon. The lowest zero that is sharp, or has little loss, is the plasmon at 11.98 eV.", "Up to 8 eV, the mean ε₂ of the transitions between bands has a local peak of 51 at 1.0 eV. For light polarised along a, the ε₂ of the transitions between bands is already over 1 at 0.3 eV, the lowest energy that is looked at, so no onset is given. A clear window, in which it stays under 1 just above the plasmon, is looked for only where the plasmon lies under 5 eV.", "At 633 nm, depending on the polarisation, it reflects 64% along a, 61% along b and 61% along c, a contrast of 3 points.", "The absorption of a small sphere of it in water has no strong, clear peak between 0.5 and 5 eV, but rises to 112 μm² per μm³ by 5 eV. The sphere's plasmon needs ε₁ near −3.5 and a small ε₂.", "From 0.93 eV to 1.75 eV, ε₁ is negative for one polarisation and positive for another, and that is the widest of several such stretches. But to count as hyperbolic it has to be larger in size than ε₂ in both, and no such range is 0.05 eV wide. Within that stretch it comes nearest at 1.08 eV, where ε is −23 + 54i along a, 11 + 46i along b and 24 + 58i along c."]}, "run_times": {"this_property": ["r²SCAN single point with independent-particle optics (9 atoms, 288 k-points, 144-point k-mesh for the optics, 142 bands, k·p interpolation between the k-points): 2.7 min on 4 vCPUs (AMD EPYC)."]}}